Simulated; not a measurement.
{"formula": "CeSi3N5", "space_group": "P2_12_12_1", "property": "band gap and magnetic moments under pressure", "method": {"name": "r²SCAN, from cells of slightly less and more volume with the shape and atoms relaxed, at 0 K", "program": "dft", "known_error": "In our tests of r²SCAN on nine mostly stiff crystals without moments, the gap's dE/d ln V was on average 1.0 eV from the measured one and its dE/dP 7 meV per GPa, though a soft crystal's error per GPa can be many times that, and those tests say nothing of a magnet's slopes."}, "notes": ["The remaining notes are on the crystal's structure and ground state.", "r²SCAN leaves the 4f electron of trivalent Ce at the Fermi level, which can make an insulator a metal. A partly filled 4f shell has several states in r²SCAN, and a calculation can end in one that is up to 0.1 eV per atom above the lowest.", "r²SCAN can choose the wrong magnetic order, or give one to a crystal that really has none."], "caution": "Some of these results are doubtful; see the notes after them.", "structure": {"cell": {"a": 4.794, "b": 7.836, "c": 11.252}, "sites": [["Ce", "4a", 0.0005, 0.059, 0.1698], ["Si", "4a", 0.0128, 0.1621, 0.8395], ["Si", "4a", 0.018, 0.2933, 0.5832], ["Si", "4a", 0.0213, 0.4674, 0.0412], ["N", "4a", 0.044, 0.342, 0.921], ["N", "4a", 0.1644, 0.2065, 0.7057], ["N", "4a", 0.1699, 0.3902, 0.1678], ["N", "4a", 0.1825, 0.9819, 0.9073], ["N", "4a", 0.2009, 0.6504, 0.9905]], "relaxed_in": "r²SCAN", "starting_structure": "a calculated one from the Materials Project"}, "values": {"gap_slope_with_pressure_meV_per_GPa": -2.1, "gap_slope_with_log_volume_eV": 0.35, "least_direct_gap_slope_with_log_volume_eV": 0.34, "log_moment_slope_with_log_volume": 0.12, "hydrostatic_bulk_modulus_GPa": 169}, "ground_state": {"method": "r²SCAN", "program": "dft", "energy_above_hull_meV_per_atom": 0, "band_gap_eV": 1.0, "magnetic_order": "ferromagnetic", "kind_of_order_is_decided_in_this_method": false}, "notes_on_the_results": {"notes": ["With 2% less and more volume (steps of 0.02 in ln V), and the shape and atoms relaxed, in the same magnetic order, the pressure changes by +3.47 and −3.30 GPa, which is a bulk modulus of 169 GPa. Each 1% of volume changes a by 0.25%, b by 0.24% and c by 0.51%.", "The r²SCAN gap changes by −7 meV when squeezed and by +7 meV when stretched, so dE/d ln V is 0.35 eV and dE/dP is −2.1 meV per GPa.", "The gap stays direct, so the least direct gap has nearly the same slope.", "The integral of the spin density's size, which is 0.12 μB per atom, changes by −0.23% when squeezed and by +0.24% when stretched, so d ln m/d ln V is 0.12. The net moment doesn't change.", "A slope of under 1 eV in the volume is within the method's error, so even its sign is unsure.", "The remaining notes are on the crystal's structure and ground state.", "The magnetic order is undecided, since the lowest states are too close to rank with confidence.", "Beside the open 4f shell of trivalent Ce, the gap in r²SCAN usually opens at the 4f levels, and one of this size was typically a third of HSE06's in our tests."]}, "run_times": {"this_property": ["r²SCAN relaxation in a fixed cell, 6 runs (36 atoms, 96 k-points, spin-polarised): from 5.6 min (3 steps) to 14 min (8 steps) on 16 vCPUs (AMD EPYC), summing to 59 min.", "r²SCAN single point with band energies, 3 runs (36 atoms, 96 k-points, spin-polarised): from 4.9 min (bands at 29 k-points) to 5.8 min (bands at 31 k-points) on 16 vCPUs (AMD EPYC), summing to 16 min.", "Together these used 20 vCPU-hours."]}}